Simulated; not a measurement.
{"compound": "Cu(C8H14NO)2", "formula": "C16H28CuN2O2", "g_per_mol": 344.0, "ligands_with_charges_guessed_from_their_bond_lengths": {"C8H14NO": "CC([O-])=CC(C)=NC(C)C, bound by 1 N and 1 O"}, "crystal": "The start is a measured structure (at 173 K, Vidjayacoumar et al., 2010, doi:10.1021/cm101442e; COD 4000900). As it's used here, it's in C2/c and is made of molecules, with 2 C16H28CuN2O2 in a primitive cell.", "method": "Plane-wave PAW DFT in VASP 6.6.1, at 520 eV, without spin–orbit coupling. rev-vdW-DF2 relaxed the crystal, with its cell and in its starting symmetry unless a mode at Γ proved clearly unstable, and the free molecule. r²SCAN-D4, r²SCAN+rVV10 and, in all but the dearest crystals, PBE0-D4 are single points on those structures. The compound is taken to stay this crystal and to evaporate whole: melting, other crystal forms, the loss of a ligand and decomposition weren't calculated, so a value doesn't show that it can be sublimed. Each molecule is in a cube that keeps it over 9 Å from its images, with a dipole correction. The crystal's k-mesh is 2×2×1 for its energies, in a primitive cell of 7.4×7.4×16.1 Å. PBE0's exact exchange is cut off at 7 Å in both phases. No larger or smaller molecule was tried in the vapour. Every method shares rev-vdW-DF2's harmonic vibrations. The crystal has no thermal expansion or disorder, which overstates the entropy of sublimation and the pressure. The gas is ideal, with one conformer and any mirror image. Above its melting point the real pressure is the liquid's, which is lower. The vibrations come from finite differences, of 0.015 Å in the gas and 0.015 Å in the crystal, in a cell of 294 atoms at one k-point, with Phonopy and no dipole–dipole correction. Imaginary modes count as real, and none as under 8 cm⁻¹. By our own approximation, each group that can turn has a weak further spring, so that its entropy tends to a free rotor's and doesn't grow without limit.", "known_errors": ["In a check against measurements, rev-vdW-DF2 met our marks for enthalpies and temperatures, but missed our mark for changes between like compounds. They're mostly halides, carbonyls, cyclopentadienyls and β-diketonates, with no amide or alkoxide. Some vibrations, single points and gases' shapes were redone after its first scores.", "On 69 measured crystals the enthalpy's mean error was 13% in rev-vdW-DF2, 13% in r²SCAN-D4, 19% in r²SCAN+rVV10 and 11% in PBE0-D4, with biases of +8%, +3%, +17% and +3%. Part of that is the measurements', as two of one compound differ by 13% on average, in the 39 that have several. In rev-vdW-DF2 the change between 92 like pairs was off by 14 kJ/mol (81% of its mean size), with the right sign in 40 of the 53 changes of 10 kJ/mol or more.", "On 29, the kelvins at which a measured pressure is reached were off by 8%, 12%, 8% and 12%, in that order of methods, and the pressures by a mean 1.0, 1.6, 1.0 and 1.7 powers of ten. For the 16 metal-organics, hypothetical packings included, log10 of the calculated pressure over the measured one averaged +1.2, +1.9, +0.1 and +2.4, and 9 M(acac)3's entropies of sublimation were 12 to 20% too high, which r²SCAN+rVV10's high enthalpies offset.", "Hypothetical packings were off by 24% in 25 enthalpies and 15% in 6 temperatures, in rev-vdW-DF2. The worst temperature, ZrBr4's, was off by -44%.", "A second DFT program, our DFT code, repeated 44 early crystals' static energies on the same structures. It differed by a mean 1.5% in r²SCAN+rVV10, but was always lower in rev-vdW-DF2: by 4 to 7% for compounds with carbon, and by up to 18% for halides.", "In small crystals, 680 eV (six tested) or finer grids (five) moved the static energies by 0.6% at most. Another 3 Å on the least vacuum and the mesh's least repeat (eleven) moved them by up to 0.3%, or 2% in SbI3. A larger cell for the vibrations moved six crystals' entropies by up to 1.6%, and their lowest optical modes by up to 7%, but in 39 whose first cell had forces of over 0.04 eV/Å it moved the entropy by up to 6%, and in 17 of those a low mode by 10 to 58%. ", "For a random 30 early molecules of over 35 atoms, a longer search of the gas's shapes, from another seed, gained at most 0.6 kJ/mol (0.3% of the static energy). "], "spin": {"net_unpaired_electrons": "1", "about": "The lowest that was found in r²SCAN, for the molecule in its starting shape. It's held in both phases, with the crystal's molecules parallel.", "others_in_kJ_per_mol_above_it": {"3": 265}}, "sublimation": [{"change": "Cu(C8H14NO)2, crystal → Cu(C8H14NO)2, gas", "static_energy_kJ_per_mol": {"rev-vdW-DF2": 126.4, "r²SCAN-D4": 115.2, "r²SCAN+rVV10": 129.5, "PBE0-D4": 110.4, "range": "19.1 kJ/mol, 16% of their mean size"}, "enthalpy_at_298_K_kJ_per_mol": {"rev-vdW-DF2": 122.5, "r²SCAN-D4": 111.3, "r²SCAN+rVV10": 125.6, "PBE0-D4": 106.5, "range": "19.1 kJ/mol, 16% of their mean size"}, "entropy_at_298_K_and_1_bar_J_per_mol_K": 234, "zero_point_change_kJ_per_mol": -3.0}], "vapour_pressure_over_the_crystal": {"°C": [25, 100, 150, 200], "log10_Pa": {"rev-vdW-DF2": [0.0], "r²SCAN-D4": [-2.3, 1.6, 3.4, 4.8], "r²SCAN+rVV10": [-4.8, -0.4, 1.7, 3.3], "PBE0-D4": [-1.4, 2.3, 4.0, 5.4]}, "K_at_which_it_is_133_Pa_(1_Torr)": {"rev-vdW-DF2": 426, "r²SCAN-D4": 386, "r²SCAN+rVV10": 436, "PBE0-D4": 369, "range": "67 K, 17% of their mean size"}}, "parts_of_the_first_static_energy_kJ_per_mol": {"parting_the_rigid_molecules_in_rev-vdW-DF2": 131.0, "their_relaxing_in_the_gas_in_rev-vdW-DF2": -4.6, "the_D4_term_of_r²SCAN-D4": 75.9, "the_D4_term_of_PBE0-D4": 121.2}, "in_rev-vdW-DF2": {"mean_bonds_Å": {"measured": {"Cu–O": 1.916, "Cu–N": 1.974}, "relaxed_crystal": {"Cu–O": 1.956, "Cu–N": 1.965}, "gas": {"Cu–O": 1.944, "Cu–N": 1.963}}, "crystal": {"density_g_per_cm3": 1.319, "short_contacts_between_molecules_Å": {"C···H": 2.62, "O···H": 2.42, "H···H": 2.27}, "lowest_optical_modes_at_Γ_cm-1": "30 35 35 42 45 52 53 57 64 69 70 77", "space_group": "C2/c", "hall_symbol": "-C 2yc", "cell_Å_and_degrees": [11.024, 9.805, 16.138, 90.0, 96.779, 90.0], "fractional_sites": "Cu 0.0000 0.5941 0.2500; O 0.9441 0.6744 0.1412; N 0.1566 0.5267 0.2193; C 0.1208 0.6112 0.0775; C 0.0063 0.6703 0.0778; C 0.1922 0.5435 0.1446; C 0.9457 0.7372 0.9993; C 0.3142 0.4897 0.1247; C 0.1581 0.3651 0.3364; C 0.3212 0.5459 0.3382; C 0.2360 0.4501 0.2835; H 0.1600 0.6151 0.0185; H 0.9914 0.7119 0.9444; H 0.8493 0.7056 0.9880; H 0.9468 0.8489 0.0073; H 0.3189 0.3774 0.1273; H 0.3307 0.5225 0.0619; H 0.3900 0.5277 0.1694; H 0.2180 0.3028 0.3810; H 0.0973 0.2959 0.2968; H 0.1014 0.4309 0.3714; H 0.3825 0.4857 0.3833; H 0.3782 0.6074 0.3007; H 0.2671 0.6158 0.3725; H 0.2925 0.3779 0.2520"}, "gas": {"Cu(C8H14NO)2": {"search": "The learned potential OrbMol-v2 relaxed 24 shaken starts, with any groups turned, and no other isomer tried. DFT relaxed the shape that it has in the crystal's start, and the potential's lowest. They ended within 0.3 kJ/mol.", "ligand_atoms_at_bonding_distance": "Cu has 2 N and 2 O", "dipole_D_in_r²SCAN": 1.83, "symmetry_within_0.3_Å": {"symmetry_number": 2, "is_chiral": true}, "lowest_modes_cm-1": "30 33 43 60 68 102 104 115 117 132 136 149", "structure_Å": "Cu 0.138 -0.051 0.141; O 1.414 1.366 0.520; O -0.088 -1.854 0.833; N 0.860 -0.511 -1.626; N -1.422 0.717 1.053; C 2.666 1.101 -1.494; C -1.988 -1.350 2.186; C 2.403 1.673 -0.253; C -0.996 -2.190 1.689; C 1.919 0.082 -2.151; C -2.199 0.021 1.865; C 3.300 2.766 0.279; C -0.938 -3.633 2.130; C 2.415 -0.281 -3.540; C -3.420 0.650 2.515; C -1.334 -1.528 -2.167; C 0.759 -2.956 -2.027; C -1.409 2.535 -0.630; C -0.964 3.031 1.817; C 0.180 -1.581 -2.386; C -1.718 2.146 0.817; H 3.528 1.492 -2.034; H -2.696 -1.797 2.883; H 2.711 3.684 0.431; H 3.694 2.468 1.264; H 4.138 2.983 -0.396; H 0.054 -3.845 2.559; H -1.712 -3.874 2.871; H -1.058 -4.292 1.255; H 1.680 0.012 -4.308; H 3.353 0.242 -3.757; H 2.588 -1.362 -3.647; H -4.180 0.906 1.759; H -3.875 -0.050 3.225; H -3.169 1.575 3.054; H -1.827 -2.269 -2.815; H -1.729 -0.532 -2.420; H -1.598 -1.753 -1.124; H 0.271 -3.741 -2.625; H 1.841 -2.996 -2.224; H 0.597 -3.161 -0.960; H -1.727 3.574 -0.810; H -1.950 1.884 -1.334; H -0.333 2.463 -0.846; H -1.220 4.090 1.656; H -1.222 2.769 2.855; H 0.119 2.898 1.690; H 0.348 -1.406 -3.462; H -2.800 2.307 0.960"}}}, "run_times": ["r²SCAN single point on a molecule, to choose its spin, in VASP, 2 runs (49 atoms): 154 to 455 s each on 16 vCPUs (AMD EPYC).", "rev-vdW-DF2 relaxation of a crystal and its cell in VASP (98 atoms): 1,254 s on 16 vCPUs (AMD EPYC).", "rev-vdW-DF2 force constants of a crystal by finite differences in VASP, 15 runs (294 atoms): 2,568 to 4,407 s each on 32 vCPUs (AMD EPYC).", "phonons and free energies from the force constants, in Phonopy (98 atoms): 4 s on 4 vCPUs (Intel Xeon).", "single points on a crystal, up to r²SCAN+rVV10, in VASP (98 atoms): 729 s on 16 vCPUs (AMD EPYC).", "single points on a crystal, up to PBE0, in VASP (98 atoms): 2,961 s on 16 vCPUs (AMD EPYC).", "rev-vdW-DF2 single point on a molecule in its crystal's shape, in VASP (49 atoms): 1,563 s on 16 vCPUs (AMD EPYC).", "a search of a molecule's shapes, with the learned potential OrbMol-v2 (49 atoms): 54 s on 8 vCPUs (Intel Xeon).", "rev-vdW-DF2 relaxation of a molecule in VASP, 2 runs (49 atoms): 1,191 to 1,670 s each on 16 vCPUs (AMD EPYC).", "rev-vdW-DF2 force constants of a molecule by finite differences in VASP, 4 runs (49 atoms): 3,473 to 4,670 s each on 16 vCPUs (AMD EPYC, Intel Xeon).", "single points on a molecule, up to r²SCAN+rVV10, in VASP (49 atoms): 2,583 s on 16 vCPUs (Intel Xeon).", "single points on a molecule, up to PBE0, in VASP (49 atoms): 3,674 s on 16 vCPUs (AMD EPYC)."]}